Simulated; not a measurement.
{"formula": "BaNiSi", "space_group": "P4/nmm", "property": "band gap", "method": {"name": "HSE06, without phonons or spin–orbit coupling", "program": "dft", "known_error": "In our tests HSE06 closed several narrow gaps, of up to 0.3 eV, and an optical one of 0.75 eV. A zero can also be false where the real crystal has a lower symmetry."}, "values": {"band_gap_eV": 0.0}, "structure": {"origin_choice": 2, "cell": {"a": 4.012, "c": 9.881}, "sites": [["Ba", "2c", 0.25, 0.25, 0.2861], ["Ni", "2a", 0.75, 0.25, 0], ["Si", "2c", 0.25, 0.25, 0.8919]], "relaxed_in": "r²SCAN+rVV10", "starting_structure": "a calculated one from the Open Quantum Materials Database"}, "ground_state": {"method": "r²SCAN+rVV10", "program": "dft", "energy_above_hull_meV_per_atom": 22, "band_gap_eV": 0.0, "magnetic_order": "none"}, "notes_on_the_results": {"notes": ["The remaining notes are on the crystal's structure and ground state.", "The crystal lies 22 meV per atom above another structure of this formula, one from our own calculations in space group C2/m."]}, "run_times": {"this_property": ["HSE06 single point with band energies (6 atoms, 147 k-points, bands at 8 k-points): 16 s on 16 vCPUs (AMD EPYC)."]}}